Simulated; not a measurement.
{"formula": "CsBaNp2O7", "space_group": "P4/mmm", "property": "effective masses", "method": {"name": "r²SCAN without spin–orbit coupling or phonons, as the bare bands' conductivity masses, averaged over each edge's carriers at 300 K", "program": "The DFT code and BoltzTraP2 26.3.1"}, "notes": ["A carrier's mass is the harmonic mean over directions.", "The distance to the next band is the least at one k-point, among the states within 0.1 eV of the edge.", "A density-of-states mass is that of one band with both spins which would hold as many carriers.", "The moments are held in their order, which a real crystal may have lost at 300 K. Another order, even of nearly the same energy, can halve or double a heavy mass.", "Values are capped at 50 mₑ. A heavier mass is only rough, and the interpolation's noise can make it far too light.", "In reality an actinide's 5f bands are much changed by spin–orbit coupling and by correlation, which are left out, so the figures for any edge that is made of them are only a rough guide.", "The remaining notes are on the crystal's structure and ground state.", "A partly filled 5f shell has several states in r²SCAN, and a calculation can end in one that is up to 0.1 eV per atom above the lowest, with another gap and another ranking of the magnetic orders.", "The ground state's moments on neptunium are the spins alone, without the orbital moments that spin–orbit coupling brings. The real moments on neptunium, and their order, may be quite different, or they may vanish.", "r²SCAN puts the filled 5f levels of neptunium too high and the empty ones too low, so the real gap may be much wider than r²SCAN's, as it was by 1.5 to 2 eV in our tests of three dioxides.", "The ground state's two gaps alone don't show whether spin–orbit coupling has inverted the bands.", "With spin–orbit coupling a gap in r²SCAN is usually too narrow, unless the bands are inverted, so it needn't be nearer the real one than the gap without.", "r²SCAN can choose the wrong magnetic order, or give one to a crystal that really has none."], "caution": "Some of these results are doubtful; see the notes after them.", "structure": {"cell": {"a": 4.303, "c": 11.003}, "sites": [["Cs", "1a", 0, 0, 0], ["Ba", "1b", 0, 0, 0.5], ["Np", "2h", 0.5, 0.5, 0.303], ["O", "1d", 0.5, 0.5, 0.5], ["O", "2h", 0.5, 0.5, 0.1337], ["O", "4i", 0, 0.5, 0.3262]], "relaxed_in": "r²SCAN", "starting_structure": "a calculated one from the Alexandria database"}, "values": {"electron_mass_mₑ": 3.0, "electron_masses_by_direction_mₑ": {"in the ab plane": 2.0, "along c": "over 50"}, "electron_density_of_states_mass_mₑ": 4.5, "effective_density_of_conduction_states_at_300_K_per_cm3": 2.4e+20, "distance_to_the_next_conduction_band_of_its_spin_eV": 0.0, "distance_to_the_conduction_bottom_of_the_other_spin_eV": 0.23, "hole_mass_mₑ": 3.2, "hole_masses_by_direction_mₑ": {"in the ab plane": 2.1, "along c": "over 50"}, "hole_density_of_states_mass_mₑ": 3.2, "effective_density_of_valence_states_at_300_K_per_cm3": 1.5e+20, "distance_to_the_next_valence_band_of_its_spin_eV": 0.0, "distance_to_the_valence_top_of_the_other_spin_eV": 0.6}, "ground_state": {"method": "r²SCAN", "program": "dft", "energy_above_hull_meV_per_atom": 90, "magnetic_order": "ferromagnetic"}, "notes_on_the_results": {"notes": ["Spin–orbit coupling, which is left out, takes much of r²SCAN's gap, so the real masses may be far from these, and even several times lighter.", "Electrons: 2.00 mₑ in the ab plane and 610 along c, with a harmonic mean of 3.00. Their density-of-states mass, that of one band with both spins which would hold as many carriers as all their valleys do, is 4.45 mₑ. Two bands of one spin meet at the edge, to within 5 meV. The other spin's edge lies about 0.23 eV higher.", "Holes: 2.15 mₑ in the ab plane and 220 along c, with a harmonic mean of 3.21. Their density-of-states mass, that of one band with both spins which would hold as many carriers as all their valleys do, is 3.23 mₑ. At the edge's own wavevector, the next band of its spin lies 0.02 eV lower. Among the states within 0.1 eV of the edge, that vertical distance falls to zero. The other spin's edge lies about 0.60 eV lower.", "The gap of these bands, 0.39 eV, is well under HSE06's, 2.27, so their edges may be other states than the real ones, or have other shapes.", "The magnetic cell is twice as large as the crystal's primitive cell. That folds the bands, so the next band can be the same one, brought from another wavevector.", "The remaining notes are on the crystal's structure and ground state.", "In its magnetic order, a distortion shifts atoms by up to 0.07 Å, which is averaged out in the structure that is given."], "on_the_method": {"known_error": "We have no test on magnets or on bands as narrow as its holes', whose masses depend strongly on the functional, and whose real carriers often hop as small polarons."}}, "run_times": {"this_property": ["r²SCAN single point with band energies, 6 runs (22 atoms, 100 k-points, spin-polarised): from 72 s (bands at 1 k-point) to 4.7 min (bands at 320 k-points) on 16 vCPUs, summing to 15 min.", "BoltzTraP2, band interpolation and Boltzmann transport (22 atoms, 16 bands, 208 irreducible k-points): 4 s on 4 vCPUs (AMD EPYC).", "Together these used 4.1 vCPU-hours."]}}